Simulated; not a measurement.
{"formula": "CaTe", "space_group": "Fm-3m", "property": "the elastic constants, and the bulk, shear and Young's moduli", "method": {"name": "small strains, starting from the crystal as relaxed in r²SCAN", "program": "VASP 6.6.1", "run_in": "r²SCAN", "as_run": ["VASP strained the relaxed crystal, in r²SCAN."], "in_general": "The cell is strained slightly along each independent direction, its atoms are relaxed, and the elastic constants are read from the stresses, in the ground state's own method and magnetic order. The moduli are Hill's means for a dense polycrystal at 0 K. They say how a perfect crystal gives at first, and nothing of when it yields or breaks. Our DFT code, VASP or ABINIT gives the forces and stresses, and our own scripts fit the constants to them. Outside our DFT code they also relax the atoms, and they correct VASP's stress for its cutoff."}, "notes": ["VASP strained the relaxed crystal, in r²SCAN."], "values": {"bulk_modulus_in_GPa": 40, "shear_modulus_in_GPa": 26, "Young's_modulus_in_GPa": 65}, "structure": {"cell": {"a": 6.385}, "sites": [["Ca", "4a", 0, 0, 0], ["Te", "4b", 0.5, 0.5, 0.5]], "relaxed_in": "r²SCAN", "starting_structure": "a measured one from the Crystallography Open Database"}, "notes_on_the_results": {"notes": ["Elastic constants in GPa (atoms relaxed under strains of about 1%): C₁₁ = 89.4, C₁₂ = 14.9, C₄₄ = 20.8.", "A polycrystal, by Hill's mean: bulk modulus 39.8 GPa, shear modulus 26.3 GPa, Young's modulus 64.7 GPa, Poisson's ratio 0.23."]}, "run_times": {"this_calculation": ["The learned potential PET-OMat, finite-difference Hessian to precondition DFT's relaxation, 2 runs (2 atoms): 1 s each on 4 vCPUs (AMD EPYC).", "VASP, r²SCAN relaxation in a fixed cell for the elastic constants, 2 runs (2 atoms, 7×7×7 k-mesh, 1 step): 30 to 42 s each on 4 vCPUs (AMD EPYC).", "Together these used 4.9 vCPU-minutes."]}}